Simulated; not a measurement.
{"formula": "CuBe2F6", "space_group": "C2/c", "property": "relaxed structure and formation energy", "method": {"name": "r²SCAN+U (U = 3 eV on Cu)", "program": "dft", "known_error": "On oxides, oxysalts and halides of mono- and divalent Cu in our tests, each left out of the fit of its elements' energies, it missed measured formation enthalpies by 0.02 eV per atom on average. Its competing phases and elements may have used any of our builds. Put on one zero, their energies agreed within 0.13 meV per atom in nine of ten, but about one magnetic run in fifty ended in another state."}, "notes": ["A learned potential took the relaxation's first steps, and DFT finished it. No distortion of lower symmetry was looked for, except any that an order of spins or orbitals brings, so the crystal may be unstable against one.", "The hull is built from a list of measured and predicted phases of these elements, in the same method. Most of those were relaxed by a learned potential and then loosely by DFT, which in a few left the potential's cell as it was.", "The energies of the metals with a U, and of O₂, F₂ and Cl₂, each have a shift that is fitted to measured formation enthalpies.", "A label such as F1 counts that element's sites, in the structure's order.", "The formation energy is relative to Cu's fitted energy, hcp Be and F₂'s fitted energy.", "Our list of phases has no other structure of this formula, so none was compared.", "Its gap is called direct or indirect in the zone of the magnetic cell, which is twice as large as the crystal's primitive cell and folds its bands.", "In our tests on five chlorides and bromides, the gap in r²SCAN with a U was up to 1.5 eV too narrow. We have tested no fluoride, whose gap may be several eV too narrow.", "r²SCAN+U can choose the wrong magnetic order, or give one to a crystal that really has none."], "caution": "Some of these results are doubtful; see the notes after them.", "values": {"formation_energy_eV_per_atom": -2.946, "energy_above_hull_meV_per_atom": 25, "band_gap_eV": 3.26, "gap_is_direct": true, "least_direct_gap_eV": 3.26, "density_g_per_cm3": 3.28, "volume_Å3_per_atom": 11.0, "magnetic_order": "antiferromagnetic", "kind_of_order_is_decided_in_this_method": true, "net_moment_μB_per_formula_unit": 0.0, "dimensions_of_bonding": 3, "is_polar": false, "nearest_neighbours_Å": {"Be–F": 1.54, "Cu–F": 1.89}, "neighbours": {"Cu": "6 F (2 at 1.89, 2 at 1.96 and 2 at 2.27 Å) [CuF₆ octahedron, uneven bonds, angles 84 to 99°]", "Be": "4 F at 1.54 to 1.58 Å [BeF₄ tetrahedron, angles 106 to 115°]", "F1": "1 Be at 1.58 Å and 2 Cu at 1.96 and 2.27 Å", "F2": "2 Be at 1.55 and 1.56 Å (143° apart)", "F3": "1 Be at 1.54 Å and 1 Cu at 1.89 Å"}, "shortest_distances_of_other_pairs_Å": {"Be–Be": 2.94, "Cu–Cu": 3.15, "Cu–Be": 3.19}, "lowest_mixture_of_other_formulas": [{"formula": "BeF2", "space_group": "P3_121", "share_of_atoms": 0.667, "formation_energy_eV_per_atom": -3.517, "structure_is_from": "the Materials Project"}, {"formula": "CuF2", "space_group": "P2_1/c", "share_of_atoms": 0.333, "formation_energy_eV_per_atom": -1.878, "structure_is_from": "the Materials Project"}], "energy_above_that_mixture_meV_per_atom": 25}, "structure": {"cell": {"a": 9.249, "b": 8.526, "c": 5.223, "beta": 105.97}, "sites": [["Cu", "4e", 0, 0.1032, 0.25], ["Be", "8f", 0.1955, 0.4205, 0.2269], ["F", "8f", 0.1274, 0.0664, 0.6828], ["F", "8f", 0.1397, 0.4977, 0.4523], ["F", "8f", 0.1457, 0.248, 0.2021]], "relaxed_in": "r²SCAN+U (U = 3 eV on Cu)", "before_relaxation": {"source": "a calculated one from the Alexandria database", "space_group": "C2/c", "cell": {"a": 9.363, "b": 8.626, "c": 5.305, "beta": 105.13}, "sites": [["Cu", "4e", 0, 0.106, 0.25], ["Be", "8f", 0.1959, 0.4227, 0.2259], ["F", "8f", 0.1283, 0.0643, 0.6888], ["F", "8f", 0.1401, 0.5, 0.4507], ["F", "8f", 0.147, 0.2499, 0.2053]]}}, "notes_on_the_results": {"notes": ["Through its 6 F, Cu shares edges with 2 Cu, and corners with 6 Be. Through its 4 F, Be shares corners with 3 Cu and 2 Be (Be–F–Be 143°).", "Occupations of the d shells' natural orbitals, out of 1 for each spin, with U = 3 eV on Cu: Cu, majority 1.00 × 2, 0.99 × 3 and minority 1.00 × 2, 0.99 × 2, 0.19.", "The electrons with a U may settle in several states, and this is the lowest that a search found in this cell."]}, "run_times": {"relaxation_and_ground_state": ["The learned potential PET-MAD, first guess at the structure, which DFT may not use (18 atoms): 12 s on 4 vCPUs (AMD EPYC).", "r²SCAN+U single point, 11 runs: from 4 s (18 atoms, 36 k-points, light settings) to 26 s (18 atoms, 36 k-points, spin-polarised, light settings) on 4 vCPUs, summing to 2.3 min.", "r²SCAN+U single point, 10 runs (spin-polarised): from 7 s (36 atoms, 20 k-points, light settings) to 32 s (36 atoms, 24 k-points, light settings) on 16 vCPUs (Intel Xeon), summing to 2.6 min.", "r²SCAN+U search for the lowest filling of the orbitals, 2 runs (spin-polarised, light settings): 24 s (36 atoms, 6 k-points) and 38 s (18 atoms, 12 k-points) on 4 vCPUs (Intel Xeon).", "r²SCAN+U relaxation (18 atoms, 48 k-points, spin-polarised, 6 steps): 18 s on 16 vCPUs (Intel Xeon).", "r²SCAN+U single point with band energies, 3 runs (36 atoms, 112 k-points, spin-polarised): from 45 s (bands at 20 k-points) to 64 s (bands at 68 k-points) on 16 vCPUs (Intel Xeon), summing to 2.6 min.", "Together these used 1.7 vCPU-hours."]}}